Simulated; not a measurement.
{"formula": "HfZrPdZn", "space_group": "P4mm", "property": "Bader charges", "method": {"name": "r²SCAN, with Bader's analysis of the density", "program": "our DFT code", "known_error": "In our tests on over 100 crystals, our DFT code's and VASP's mean charges of an element differed by 0.01 e in the median, and by about 0.3 e at most, in perchlorates, where our DFT code's match a calculation with all the electrons."}, "notes": ["A Bader charge is not an oxidation state: in a salt it's usually smaller, and in an alloy it also counts how the atoms share the space.", "Our own script averages the atoms' charges, and gives any maximum of the density on a bond between two like atoms of a non-metal or metalloid to those atoms.", "Electrons between the atoms, as in an electride, count as an atom's unless the density has a maximum there.", "The values leave out spin–orbit coupling."], "caution": "The crystal's structure or ground state is in some doubt; see the notes after the results.", "structure": {"cell": {"a": 3.356, "c": 6.482}, "sites": [["Hf", "1a", 0, 0, 0], ["Zr", "1a", 0, 0, 0.497], ["Pd", "1b", 0.5, 0.5, 0.7766], ["Zn", "1b", 0.5, 0.5, 0.2425]], "relaxed_in": "r²SCAN", "starting_structure": "a calculated one from the Alexandria database"}, "values": {"mean_charges_e": {"Hf": 1.39, "Zr": 1.24, "Pd": -1.59, "Zn": -1.04}, "mean_basin_volumes_Å3": {"Hf": 15.0, "Zr": 16.4, "Pd": 22.6, "Zn": 19.1}}, "ground_state": {"method": "r²SCAN", "program": "our DFT code", "energy_above_hull_meV_per_atom": 73, "magnetic_order": "antiferromagnetic", "kind_of_order_is_decided_in_this_method": false}, "notes_on_the_results": {"notes": ["The remaining notes are on the crystal's structure and ground state.", "The magnetic order is undecided, since the lowest states are too close to rank with confidence. DFT often gives a metal weak moments that the real one lacks, so this one's may not be real.", "In its magnetic order, a distortion strains the crystal by up to 0.3%, which is averaged out in the structure that is given."]}, "run_times": {"this_property": ["Our DFT code, r²SCAN single point with Bader charges (8 atoms, 1,600 k-points, spin-polarised): 1.8 min on 16 vCPUs (AMD EPYC)."]}}